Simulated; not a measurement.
{"formula": "Cs2AgInCl6", "space_group": "Fm-3m", "property": "relaxed structure and ground state", "method": {"name": "LAK", "program": "VASP 6.6.1", "in_general": "The crystal is relaxed with density functional theory in VASP, a plane-wave PAW code, using LAK, a meta-GGA functional, with spin. DFT starts from a learned potential's guess (PET-MAD or PET-OMat) where that lies near the starting structure, and from the starting structure too where the guess goes far. A few collinear magnetic orders are tried wherever a moment survives, and the relaxation keeps the starting symmetry unless such an order lowers it. All this is at 0 K, for perfectly ordered crystals, without zero-point energy, spin–orbit coupling, a Hubbard U or long-range dispersion forces. VASP gives the energies, forces and stresses, and our own optimiser moves the atoms and the cell, with the stress corrected for the finite cutoff."}, "structure": {"cell": {"a": 10.591}, "sites": [["Cs", "8c", 0.25, 0.25, 0.25], ["Ag", "4a", 0, 0, 0], ["In", "4b", 0.5, 0.5, 0.5], ["Cl", "24e", 0.2597, 0, 0]], "relaxed_in": "LAK", "starting_structure": "a measured one from the Crystallography Open Database", "before_relaxation": {"space_group": "Fm-3m", "cell": {"a": 10.469}, "sites": [["Cs", "8c", 0.25, 0.25, 0.25], ["Ag", "4a", 0, 0, 0], ["In", "4b", 0.5, 0.5, 0.5], ["Cl", "24e", 0.2602, 0, 0]]}}, "values": {"volume_Å3_per_atom": 29.7, "density_g_per_cm3": 3.92, "formation_energy_eV_per_atom": -1.83, "band_gap_eV": 2.06, "least_direct_gap_eV": 2.06, "magnetic_order": "none"}, "measured": ["Measured at 213 K: a = 10.469 Å (Tran et al., Materials Horizons, 2017; COD 1546186). The relaxed volume is 3.5% larger. In the measured cell, the relaxed fractional coordinates put every atom within 0.01 Å of its measured place."], "notes_on_the_results": {"notes": ["Relaxed Cs₂AgInCl₆: space group Fm-3m, 10 atoms in the primitive cell, 29.70 Å³ per atom, 3.92 g/cm³", "Neighbours: Cs has 12 Cl at 3.75 Å [CsCl₁₂ cuboctahedron]. Ag has 6 Cl at 2.75 Å [AgCl₆ octahedron]. In has 6 Cl at 2.55 Å [InCl₆ octahedron]. Cl has 1 In at 2.55 Å, 1 Ag at 2.75 Å (In–Cl–Ag 180°) and 4 Cs at 3.75 Å.", "Formation energy: −1.830 eV per atom, from bcc Cs (space group Im-3m), fcc Ag (space group Fm-3m), tetragonal In (space group I4/mmm) and Cl₂ molecules.", "Magnetism: no moments survive from a start with parallel spins.", "Band gap (LAK): 2.06 eV, direct, at Γ."]}, "run_times": {"this_calculation": ["VASP, LAK single point, 2 runs (10 atoms): 1.7 min (16 k-points, spin-polarised, light settings) and 1.9 min (4×4×4 k-mesh) on 4 vCPUs (Intel Xeon).", "The learned potential PET-OMat, finite-difference Hessian to precondition DFT's relaxation (10 atoms): 12 s on 4 vCPUs (Intel Xeon).", "VASP, LAK relaxation (10 atoms, 16 k-points, 2 steps): 2.2 min on 4 vCPUs (Intel Xeon).", "VASP, LAK single point with band energies (10 atoms, 3×3×3 k-mesh, bands at 22 k-points): 4.6 min on 4 vCPUs (Intel Xeon).", "Together these used 42 vCPU-minutes."]}}